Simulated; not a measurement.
{"formula": "La2RhPt3Si4", "space_group": "P-4m2", "property": "magnetic ground state among collinear orders", "method": {"name": "r²SCAN", "program": "dft", "known_error": "On metals with no moment on V to Ni or in an f shell in our tests, it told rightly whether a magnet has a net moment or is an antiferromagnet in 4 of 7, gave moments to 7 of 18 that have no magnetic order, and made weak magnets' moments several times too large. Its competing phases and elements may have used any of our builds. Put on one zero, their energies agreed within 0.13 meV per atom in nine of ten, but about one magnetic run in fifty ended in another state."}, "notes": ["The moments are spins alone, and a site's is that within a sphere whose radius is about 0.4 of its atom's shortest bond.", "A label such as Pt1 counts that element's sites, in the structure's order.", "The values with spin–orbit coupling rest on a further run, with no atom moved and the spins started along c. All the others leave it out.", "The polarisation is averaged over about 0.1 eV."], "caution": "Some of these results are doubtful; see the notes after them.", "structure": {"cell": {"a": 4.244, "c": 10.016}, "sites": [["La", "2g", 0, 0.5, 0.256], ["Rh", "1a", 0, 0, 0], ["Pt", "1b", 0.5, 0.5, 0], ["Pt", "2g", 0, 0.5, 0.6219], ["Si", "1c", 0.5, 0.5, 0.5], ["Si", "1d", 0, 0, 0.5], ["Si", "2g", 0, 0.5, 0.8717]], "relaxed_in": "r²SCAN", "starting_structure": "a calculated one from the Alexandria database"}, "values": {"magnetic_order": "ferromagnetic", "kind_of_order_is_decided_in_this_method": false, "net_moment_μB_per_formula_unit": 0.36, "magnetisation_T": 0.023, "site_moments_μB": {"Rh": 0.22, "Pt1": 0.09}, "spin_polarisation_at_fermi_level_percent": 7, "with_spin_orbit": {"sizes_of_spin_moments_μB": {"Rh": 0.18}, "net_spin_moment_μB_per_formula_unit": 0.28}, "without_it_on_the_same_k_points": {"sizes_of_spin_moments_μB": {"Rh": 0.2}, "net_spin_moment_μB_per_formula_unit": 0.32}, "list_of_orders": [{"order": "parallel spins", "energy_meV_per_magnetic_atom": 0}, {"order": "spins opposed in none of the Rh–Rh pairs at 4.24 Å and all at 10.02 Å", "energy_meV_per_magnetic_atom": 0.2}, {"order": "spins opposed in all of the Rh–Rh pairs at 4.24 Å and all at 10.02 Å", "energy_meV_per_magnetic_atom": 1.8}, {"order": "spins opposed in all of the Rh–Rh pairs at 4.24 Å and none at 10.02 Å", "energy_meV_per_magnetic_atom": 4.9}]}, "ground_state": {"method": "r²SCAN", "program": "dft", "energy_above_hull_meV_per_atom": 0}, "notes_on_the_results": {"notes": ["By their coarse meshes of k-points, the list's energies can be several meV off.", "The magnetic order is undecided, since the lowest states are too close to rank with confidence. One of them has opposed spins and no net moment, and the values are for another. DFT often gives a metal weak moments that the real one lacks, so this one's may not be real.", "This is the lowest state found from seven collinear starts. The list's distances and energies, per Rh, are from rougher runs with fewer k-points, on the structure relaxed from parallel spins. With the full k-points, and relaxed only where that promised a gain, the best other state lies 0.2 meV per Rh higher. The list leaves out the state without moments, which lies at +6.6."]}}